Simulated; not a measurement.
{"formula": "BaNiO3", "space_group": "P6_3/mmc", "property": "large polarons", "method": {"name": "r²SCAN+U (U = 2.4 eV on Ni), by Fröhlich's model and Feynman's solution of it, from the band masses, the Born charges and the vibrations at Γ", "program": "dft", "known_error": "In our tests on six simple semiconductors and halides, the electrons' coupling lay within 20% of the value that follows from measurements in five (listed by Devreese, arXiv:cond-mat/0004497) and was half of it in CuCl (whose measured phonon we took from memory), and holes, edges of d or f bands and compounds of Pb, Bi or Po weren't tested."}, "notes": ["Masses are in electron masses, at the polar phonons' energy from each band edge, and α is the Fröhlich coupling. The model leaves out short-range forces, which can trap a carrier whatever its α.", "Here k is in the reciprocal vectors of the cell that is given.", "The remaining notes are on the crystal's structure and ground state.", "In a compound of low-spin Fe, Co or Ni without moments, the gap in r²SCAN+U can be too wide as well as too narrow."], "caution": "Some of these results are doubtful; see the notes after them.", "structure": {"cell": {"a": 5.65, "c": 4.779}, "sites": [["Ba", "2c", "1/3", "2/3", 0.25], ["Ni", "2a", 0, 0, 0], ["O", "6h", 0.8531, 0.7062, 0.25]], "relaxed_in": "r²SCAN+U (U = 2.4 eV on Ni)", "starting_structure": "a calculated one from the Materials Project"}, "values": {"electron_frohlich_coupling": null, "electron_polaron_binding_meV": null, "electron_polaron_mass_m_e": null, "hole_frohlich_coupling": 7.01, "hole_polaron_binding_meV": null, "hole_polaron_mass_m_e": null, "mean_longitudinal_polar_phonon_meV": 26}, "ground_state": {"method": "r²SCAN+U", "program": "dft", "energy_above_hull_meV_per_atom": 0, "magnetic_order": "none"}, "notes_on_the_results": {"notes": ["ε∞ is 5.50 and ε₀ is too large to be sure of, and 1/ε∞ − 1/ε₀, as a mean over directions, is 0.150. The longitudinal polar modes that screen most lie between 7 and 82 meV. One mean stands for them only roughly.", "Electrons, at a point near k = (0.5, 0, 0.36): the conductivity mass is 1.6, and α uses ⟨√m⟩² = 1.7. Summed over the polar modes, α is 4.90, and with a mean phonon of 27 meV the length √(ħ/2mω) is 9.2 Å. The polaron is bound by 140 meV, and its mass is 7.3. None of these numbers for the electrons counts as a value, since in r²SCAN+U another valley, or a flat stretch of the band, lies within 0.05 eV of their edge, and the model leaves that out.", "Holes, at Γ: the conductivity mass is 3.5, and α uses ⟨√m⟩² = 3.5, over 3 bands. Summed over the polar modes, α is 7.01, and with a mean phonon of 26 meV the length √(ħ/2mω) is 6.4 Å. The polaron is bound by 215 meV, and its mass is 76. The bands' mixing, which is left out, would make the polaron heavier. By direction and band, the masses run from about 0.86 to 5.7 or more, so one mass stands for them only roughly. The polaron's binding and mass count as no value, since so strongly coupled a carrier may well trap itself and hop, which a large polaron's model doesn't describe.", "The remaining notes are on the crystal's structure and ground state.", "The crystal's relaxation began in space group P6_3mc with 10 atoms in the primitive cell, and ended within 0.03 Å of the higher symmetry of space group P6_3/mmc."]}, "run_times": {"this_property": ["r²SCAN+U DFPT Γ-point phonons, permittivity and Born charges with their ground state (10 atoms, 150 k-points, 6×6×6 k-mesh for the field's response in a reduced basis): 4.6 min on 16 vCPUs (AMD EPYC).", "r²SCAN+U single point with band energies, 6 runs (10 atoms, 392 k-points): from 12 s (bands at 1 k-point) to 33 s (bands at 106 k-points) on 4 vCPUs (AMD EPYC), summing to 1.7 min.", "Together these used 80 vCPU-minutes."]}}